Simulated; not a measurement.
{"formula": "C4H8CuN4O8", "space_group": "C2/c", "property": "surface energy and band edges", "of": {"face": "(1 0 0)", "terminations": ["H2O3, with N at 0.19 Å and O at 0.67 Å beneath it as cut", "H, with CN at 0.88 Å beneath it as cut"]}, "method": {"name": "r²SCAN+rVV10 on a slab, with HSE06 for the band edges that are marked so", "program": "dft", "known_error": "Magnets with a gap are untested, and on ten faces of other crystals ionisation energies were on average 0.8 eV too low in r²SCAN and 0.4 eV off in HSE06, and up to 1.7 and 1.1 too low."}, "notes": ["The slab was started in the crystal's magnetic order, and no other was tried at the face.", "The band edges are the crystal's own, and leave out the face's states in the gap, which either side may hold.", "Layers, chains or molecules can stay where the learned potential left them, with forces under the limit, so the outer atoms' moves are unsure.", "The moments are sizes, for each element's outermost atoms, however deep those lie. Each is within a sphere whose radius is about 0.4 of its atom's shortest bond, so a change in that bond at the face changes the value by that alone.", "The cut isn't flat, but goes round some atoms.", "The cut breaks 2.4 Cu–N (2.00 Å) bonds per nm², for the two new faces together.", "The slab's two sides differ, so its energy and stress are their means, and any pair of numbers is in the order of the terminations.", "The slab's atoms weren't shaken in DFT, so any distortion that orders the orbitals at the face may have been missed. In our tests with a U on six faces whose ions have a choice of orbitals, shaking lowered two surface energies, by 12 and 23%.", "The slab is bare and stoichiometric. A learned potential (PET-OMat) chose its cut and starting positions, from which r²SCAN+rVV10 relaxed it, with its middle held. A reconstruction may have been missed.", "The remaining notes are on the crystal's structure and ground state.", "Without a U, the gap in r²SCAN+rVV10 of a compound with moments on an open d shell can be several times too narrow.", "r²SCAN+rVV10 can choose the wrong magnetic order, or give one to a crystal that really has none."], "structure": {"cell": {"a": 11.714, "b": 11.385, "c": 7.411, "beta": 112.22}, "sites": [["Cu", "4c", 0.25, 0.25, 0], ["C", "4e", 0, 0.0297, 0.25], ["C", "4e", 0, 0.7945, 0.25], ["C", "8f", 0.1005, 0.0333, 0.8718], ["O", "8f", 0.1307, 0.2352, 0.5043], ["O", "8f", 0.1329, 0.4165, 0.415], ["O", "8f", 0.1394, 0.3641, 0.0621], ["O", "8f", 0.1977, 0.3734, 0.7218], ["N", "8f", 0.101, 0.1509, 0.8678], ["N", "8f", 0.1537, 0.3393, 0.5477], ["H", "4e", 0, 0.1246, 0.25], ["H", "4e", 0, 0.6998, 0.25], ["H", "8f", 0.1393, 0.4452, 0.0145], ["H", "8f", 0.1395, 0.3709, 0.1948], ["H", "8f", 0.1819, 0.0094, 0.4737]], "relaxed_in": "r²SCAN+rVV10", "starting_structure": "a measured one from the Crystallography Open Database", "slab": {"atoms": 150, "thickness_A": 16.3, "surface_cell": {"a": 7.41, "b": 11.39, "gamma": 90.0}}}, "values": {"mean_surface_energy_J_per_m2": 0.27, "ionisation_energy_eV": [6.75, 5.75], "electron_affinity_eV": [5.25, 4.26], "ionisation_energy_hse06_eV": [8.17, 7.15], "electron_affinity_hse06_eV": [4.08, 3.06], "empty_surface_states_below_conduction_bottom_eV": 0.27, "mean_tensile_surface_stress_averaged_over_directions_N_per_m": 0.3, "outer_atoms_move_out_from_slab_middle_A": [{"O": {"least": 0.26, "greatest": 0.37}, "H": {"least": 0.18, "greatest": 0.3}}, {"H": 0.17}], "moment_within_spheres_of_topmost_atoms_μB": [{"Cu": 0.71}, {"Cu": 0.7}], "their_moment_within_spheres_in_the_crystal_μB": [{"Cu": 0.7}, {"Cu": 0.7}]}, "ground_state": {"method": "r²SCAN+rVV10", "program": "dft", "energy_above_hull_meV_per_atom": 460, "magnetic_order": "antiferromagnetic"}, "notes_on_the_results": {"notes": ["The remaining notes are on the crystal's structure and ground state.", "Its volume ends 6% smaller than in the measured structure from which it began. The calculation leaves out thermal and zero-point expansion."]}, "run_times": {"this_property": ["The learned potential PET-OMat, first guess at the structure, which DFT may not use (50 atoms): 23 s on 4 vCPUs (AMD EPYC).", "The learned potential PET-OMat, screening and relaxations of candidate slabs, 6 runs: from 8 s (at most 96 atoms) to 30 min (at most 200 atoms, 13 faces) on 16 vCPUs (AMD EPYC), summing to 57 min.", "r²SCAN+rVV10 single point, 14 runs (spin-polarised): from 15 s (50 atoms, 36 k-points) to 1.7 min (150 atoms, 9 k-points, cell with vacuum) on 16 vCPUs, summing to 14 min.", "r²SCAN+rVV10 relaxation in a fixed cell, 6 runs (spin-polarised, cell with vacuum): from 81 s (100 atoms, 6 k-points, 8 steps) to 2.7 min (150 atoms, 6 k-points, 8 steps) on 16 vCPUs (AMD EPYC), summing to 12 min.", "r²SCAN+rVV10 single point with band energies, 4 runs (spin-polarised): from 14 s (50 atoms, 18 k-points, bands at 1 k-point) to 3.7 min (150 atoms, 9 k-points, bands at 20 k-points, cell with vacuum) on 16 vCPUs, summing to 9.7 min.", "HSE06 single point with band energies (50 atoms, 18 k-points, bands at 4 k-points, spin-polarised): 74 s on 16 vCPUs (AMD EPYC).", "HSE06 single point, 3 runs (100 atoms, 4 k-points, spin-polarised, cell with vacuum): 2.7 to 3.3 min each on 16 vCPUs, summing to 9.0 min.", "Together these used 27 vCPU-hours.", "These runs were for 3 cuts of its faces together."]}}